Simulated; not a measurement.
{"formula": "PdN2", "space_group": "Pa-3", "property": "plasma frequency and Fermi velocity", "method": {"name": "r²SCAN", "program": "The DFT code and BoltzTraP2 26.3.1", "known_error": "In our tests on 28 metals, its plasma frequencies missed the measured ones by 13% in the median and were mostly too high, most of all in the magnets Fe and FeSn, at 1.7 and 2.6 times the measured."}, "caution": "Some of these results are doubtful; see the notes after them.", "values": {"plasma_frequency_eV": null, "rms_fermi_velocity_1e5_m_per_s": null, "resistivity_times_mean_free_path_1e-16_ohm_m2": null}, "structure": {"cell": {"a": 5.03}, "sites": [["Pd", "4a", 0, 0, 0], ["N", "8c", 0.4304, 0.4304, 0.4304]], "relaxed_in": "r²SCAN", "starting_structure": "a calculated one from the Materials Cloud three-dimensional crystals database, as copied in the data set Massive Atomic Diversity"}, "ground_state": {"method": "r²SCAN", "program": "dft", "energy_above_hull_meV_per_atom": 433, "magnetic_order": "none"}, "notes_on_the_results": {"notes": ["The sums over the Fermi surface are at 300 K, without spin–orbit coupling. The plasma frequency is Drude's, unscreened. All electrons are taken to have one mean free path λ, which isn't calculated. Correlations that make electrons heavier are left out. The figures below failed a check, so they are only a guide, and aren't given as values.", "The plasma frequency is 1.58 eV in all directions. The root-mean-square velocity is 5.88 × 10⁵ m/s. On their own k-mesh, these sums have 0.029 states per eV and atom at the Fermi level.", "The resistivity times λ is 133 × 10⁻¹⁶ Ω m² in all directions.", "These figures aren't settled: between the two densest k-meshes that were used, the plasma frequency differs by 22%.", "These figures fail our check of the slopes at some points, where the interpolated ones are about 7% too shallow.", "The remaining notes are on the crystal's structure and ground state.", "Another structure of this formula, one from the Materials Project in space group Immm, lies 69 meV per atom below the crystal.", "The ground state's bands, in r²SCAN, touch or overlap only slightly, and that functional can close a real gap."]}, "run_times": {"this_property": ["r²SCAN single point with band energies, 2 runs (12 atoms, 250 k-points): 8 s (bands at 45 k-points) and 9 s (bands at 90 k-points) on 4 vCPUs (AMD EPYC).", "r²SCAN single point with band energies, 22 runs (12 atoms, 250 k-points): from 8 s (bands at 320 k-points) to 33 s (bands at 1,462 k-points) on 16 vCPUs (AMD EPYC), summing to 6.3 min.", "BoltzTraP2, band interpolation and Boltzmann transport, 5 runs (12 atoms): from 8 s (6 bands, 45 irreducible k-points) to 41 s (12 bands, 1,665 irreducible k-points) on 4 vCPUs, summing to 1.9 min.", "BoltzTraP2, band interpolation and Boltzmann transport, 2 runs (12 atoms, 12 bands): 3.3 min (4,598 irreducible k-points) and 21 min (13,158 irreducible k-points) on 32 vCPUs.", "Together these used 15 vCPU-hours."]}}